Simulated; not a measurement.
{"series": "Core levels after a step on several surfaces: NiCp₂ binds at X–H and loses Cp as CpH", "what_changes": "the surface", "about": "These values are gathered from the members' own records, and the series may have further members that aren't given here. A pair of members is compared in the methods that have both. The methods disagree on it if two put it in opposite orders, each by more than any stated margin, and it's otherwise too close to tell if one is within that margin. Signs are counted likewise. A percentage is null where the mean size is within the margin. Agreement between methods doesn't show that they're right.", "quantities": [{"quantity": "Ni 2p3/2 binding energy from the clean face's vacuum level, in eV", "methods_and_checks": ["Plane-wave PAW DFT in VASP 6.6.1, as the difference of total energies with and without a core hole, corrected on a surface for the hole's periodic images. Each functional takes the same structure, which r²SCAN+rVV10 in our DFT code relaxed, mostly from a learned potential's proposal. Each element's binding energies are tied to one measured line, so the functionals' agreement on their size shows little, and it's their changes between members that test them. The runs have a frozen core, and on our test molecules r²SCAN's 2p shifts of Al, Si, P and S were on average 6 to 7% larger than all-electron PySCF's, by up to 0.6 eV, and some metals' were off by as large a share or more. A small shift whose initial- and final-state parts nearly cancel can be off by a larger one. A member with unlike atoms of an element gives the sort that its note names. Unless the quantity names an element, that atom can be of another element from one member to the next, as the one that binds comes first. Outside metals each face has its own zero, its vacuum level, so a change of binding energy between faces includes that of their potentials, and spectra wouldn't show it as it stands. Members can differ in their site and coverage, and their own records have the known errors."], "members": [{"member": "Si(100)-(2×1), with one H on each dimer atom", "note": "2p3/2 of Ni in C5H5Ni, bonded to 5 C, and to 3 Si of the surface; its sort is unchecked against measurements", "r²SCAN": 858.15, "HSE06": 858.31, "PBEsol": 858.03}, {"member": "hydroxylated α-Al₂O₃(0001), with 15.3 bridging OH per nm²", "note": "2p3/2 of Ni in C5H5Ni, bonded to 5 C, and to 3 O of the surface; its own record has a doubt; its sort is unchecked against measurements", "r²SCAN": 858.07, "HSE06": 859.24, "PBEsol": 857.5}, {"member": "α-cristobalite SiO₂(101) with 4.9 single silanols per nm²", "note": "2p3/2 of Ni in C5H5Ni, bonded to 5 C, and to O of the surface; its own record has a doubt; its sort is unchecked against measurements. Its energy was slow to settle, probably as electrons drifted into a level that the hole pulls down, so every functional's value may include some or all of that transfer.", "HSE06": 861.6, "PBEsol": 860.25}, {"member": "β-Si₃N₄(0001) with 6.0 NH₂ and 6.0 NH per nm²", "note": "2p3/2 of Ni in C5H5Ni, bonded to 2 C, and to 3 N of the surface; its own record has a doubt; its sort is unchecked against measurements. Its energy was slow to settle, probably as electrons drifted into a level that the hole pulls down, so every functional's value may include some or all of that transfer. Its values, but for PBEsol's, are from a second start, which stops sooner, with less transfer of electrons, and where a transfer is real the first may be the better.", "r²SCAN": 857.13, "HSE06": 858.11, "PBEsol": 856.84}]}, {"quantity": "C 1s binding energy from the clean face's vacuum level, in eV", "methods_and_checks": ["Plane-wave PAW DFT in VASP 6.6.1, as the difference of total energies with and without a core hole, corrected on a surface for the hole's periodic images. Each functional takes the same structure, which r²SCAN+rVV10 in our DFT code relaxed, mostly from a learned potential's proposal. Each element's binding energies are tied to one measured line, so the functionals' agreement on their size shows little, and it's their changes between members that test them. The runs have a frozen core, and on our test molecules r²SCAN's 2p shifts of Al, Si, P and S were on average 6 to 7% larger than all-electron PySCF's, by up to 0.6 eV, and some metals' were off by as large a share or more. A small shift whose initial- and final-state parts nearly cancel can be off by a larger one. A member with unlike atoms of an element gives the sort that its note names. Unless the quantity names an element, that atom can be of another element from one member to the next, as the one that binds comes first. Outside metals each face has its own zero, its vacuum level, so a change of binding energy between faces includes that of their potentials, and spectra wouldn't show it as it stands. Members can differ in their site and coverage, and their own records have the known errors."], "members": [{"member": "Si(100)-(2×1), with one H on each dimer atom", "note": "1s of C in C5H5Ni, bonded to H, 2 C and Ni; its own record has a doubt; its sort is unchecked against measurements. Its energy was slow to settle, probably as electrons drifted into a level that the hole pulls down, so every functional's value may include some or all of that transfer.", "r²SCAN": 289.19, "HSE06": 289.24, "PBEsol": 289.24}, {"member": "hydroxylated α-Al₂O₃(0001), with 15.3 bridging OH per nm²", "note": "1s of C in C5H5Ni, bonded to H, 2 C and Ni; its sort is unchecked against measurements", "r²SCAN": 288.54, "HSE06": 288.64, "PBEsol": 288.62}, {"member": "α-cristobalite SiO₂(101) with 4.9 single silanols per nm²", "note": "1s of C in C5H5Ni, bonded to H, 2 C and Ni; its sort is unchecked against measurements", "r²SCAN": 290.61, "HSE06": 290.63, "PBEsol": 290.74}, {"member": "β-Si₃N₄(0001) with 6.0 NH₂ and 6.0 NH per nm²", "note": "1s of C in C5H5Ni, bonded to H, 2 C and Ni; its sort is unchecked against measurements", "r²SCAN": 287.43, "HSE06": 287.47, "PBEsol": 287.56}], "agreement": {"margin": 0.1, "all methods": {"on_each_member's_sign": {"agree": 4, "disagree": 0}, "on_each_pair's_order": {"agree": 6, "disagree": 0}}, "HSE06 against r²SCAN": {"on_each_member's_sign": {"agree": 4, "disagree": 0}, "on_each_pair's_order": {"agree": 6, "disagree": 0}, "mean_difference": 0.0525, "mean_absolute_difference_as_percent_of_the_mean_size": 0.0, "mean_absolute_difference_in_changes_between_members_as_percent_of_their_mean_size": 2.5}, "PBEsol against r²SCAN": {"on_each_member's_sign": {"agree": 4, "disagree": 0}, "on_each_pair's_order": {"agree": 6, "disagree": 0}, "mean_difference": 0.0975, "mean_absolute_difference_as_percent_of_the_mean_size": 0.0, "mean_absolute_difference_in_changes_between_members_as_percent_of_their_mean_size": 2.8}}}, {"quantity": "shift from the substrate's own line, of a surface atom that the species has changed, in eV", "methods_and_checks": ["Plane-wave PAW DFT in VASP 6.6.1, as the difference of total energies with and without a core hole, corrected on a surface for the hole's periodic images. Each functional takes the same structure, which r²SCAN+rVV10 in our DFT code relaxed, mostly from a learned potential's proposal. Each element's binding energies are tied to one measured line, so the functionals' agreement on their size shows little, and it's their changes between members that test them. The runs have a frozen core, and on our test molecules r²SCAN's 2p shifts of Al, Si, P and S were on average 6 to 7% larger than all-electron PySCF's, by up to 0.6 eV, and some metals' were off by as large a share or more. A small shift whose initial- and final-state parts nearly cancel can be off by a larger one. A member with unlike atoms of an element gives the sort that its note names. Unless the quantity names an element, that atom can be of another element from one member to the next, as the one that binds comes first. Outside metals each face has its own zero, its vacuum level, so a change of binding energy between faces includes that of their potentials, and spectra wouldn't show it as it stands. Members can differ in their site and coverage, and their own records have the known errors."], "members": [{"member": "Si(100)-(2×1), with one H on each dimer atom", "note": "2p3/2 of surface Si bonded to 3 Si, and to Ni of the species; its sort is unchecked against measurements", "r²SCAN": 0.02, "HSE06": 0.02, "PBEsol": 0.03}, {"member": "hydroxylated α-Al₂O₃(0001), with 15.3 bridging OH per nm²", "note": "1s of surface O bonded to 2 Al, and to Ni of the species; its sort is unchecked against measurements", "r²SCAN": -1.35, "HSE06": -1.32, "PBEsol": -1.28}, {"member": "α-cristobalite SiO₂(101) with 4.9 single silanols per nm²", "note": "1s of surface O bonded to Si, and to Ni of the species; its sort is unchecked against measurements", "r²SCAN": -1.29, "HSE06": -1.25, "PBEsol": -1.19}, {"member": "β-Si₃N₄(0001) with 6.0 NH₂ and 6.0 NH per nm²", "note": "1s of surface N bonded to 2 H and Si, and to Ni of the species; its sort is unchecked against measurements", "r²SCAN": 2.19, "HSE06": 2.2, "PBEsol": 2.09}], "agreement": {"margin": 0.1, "all methods": {"on_each_member's_sign": {"agree": 3, "disagree": 0, "too_close_to_tell": 1}, "on_each_pair's_order": {"agree": 5, "disagree": 0, "too_close_to_tell": 1}}, "HSE06 against r²SCAN": {"on_each_member's_sign": {"agree": 3, "disagree": 0, "too_close_to_tell": 1}, "on_each_pair's_order": {"agree": 5, "disagree": 0, "too_close_to_tell": 1}, "mean_difference": 0.02, "mean_absolute_difference_as_percent_of_the_mean_size": 1.6, "mean_absolute_difference_in_changes_between_members_as_percent_of_their_mean_size": 1.2}, "PBEsol against r²SCAN": {"on_each_member's_sign": {"agree": 3, "disagree": 0, "too_close_to_tell": 1}, "on_each_pair's_order": {"agree": 5, "disagree": 0, "too_close_to_tell": 1}, "mean_difference": 0.02, "mean_absolute_difference_as_percent_of_the_mean_size": 5.8, "mean_absolute_difference_in_changes_between_members_as_percent_of_their_mean_size": 5.5}}}]}